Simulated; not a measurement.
{"formula": "NaTlBa2Br6", "space_group": "R3", "property": "spin–orbit splittings at the band edges", "method": {"name": "r²SCAN with spin–orbit coupling", "program": "dft", "known_error": "In our tests on 11 semiconductors with no atom heavier than tellurium, r²SCAN's split-off energies were typically 5% under the measured ones (in Carrier and Wei, arXiv:cond-mat/0403409), while its gaps are usually too narrow, and its spin splittings have had only one test against measurement (Sakano et al., arXiv:1205.3005)."}, "notes": ["The bands, and so the gap, were made self-consistent with spin–orbit coupling, with no atom moved.", "Coordinates of k are in the reciprocal axes of the conventional cell.", "The remaining notes are on the crystal's structure and ground state.", "Without spin–orbit coupling, the gap in r²SCAN+rVV10 of a halide of Tl or Pb is typically about 10% too narrow.", "With spin–orbit coupling a gap in r²SCAN+rVV10 is usually too narrow, so it needn't be nearer the real one than the gap without."], "structure": {"cell": {"a": 8.055, "c": 20.621}, "sites": [["Na", "3a", 0, 0, 0], ["Tl", "3a", 0, 0, 0.4918], ["Ba", "3a", 0, 0, 0.207], ["Ba", "3a", 0, 0, 0.6995], ["Br", "9b", 0.0071, 0.3712, 0.2657], ["Br", "9b", 0.0516, 0.6688, 0.7619]], "relaxed_in": "r²SCAN+rVV10", "starting_structure": "a calculated one from the Alexandria database"}, "values": {"r²SCAN_gap_without_the_coupling_eV": 4.45, "r²SCAN_gap_with_the_coupling_eV": 4.19, "valence_top_at": "near k = (0.17, −0.12, 1.42)", "conduction_bottom_at": "near k = (0, 0.04, 1.46)", "valence_spin_splitting_meV": 20, "valence_spin_splitting_coefficient_α_eV_Å": 0.09, "conduction_spin_splitting_meV": 11, "conduction_spin_splitting_coefficient_α_eV_Å": 0.15}, "ground_state": {"method": "r²SCAN+rVV10", "program": "dft", "energy_above_hull_meV_per_atom": 103, "magnetic_order": "none"}, "notes_on_the_results": {"notes": ["Without the coupling, neither edge is a threefold level that lies clear of the other bands, so no split-off energy is given.", "Spins at the valence edge: the band's two branches lie 20 meV apart. The edge lies 0.138 Å⁻¹ from the zone-boundary point k = (0, 0, 1.5), where time reversal makes them meet, and 7.8 meV higher than the band there. Near that point they part by 2αk, with a linear coefficient α of 0.09 eV Å across [0 0 1] and next to nothing along it. The spins point towards the point or away from it, in a radial pattern. Their component along any one axis makes up at most 49% of their squared length, with each direction of k weighted by its splitting squared. Rashba's pattern makes up 6% of the spins' squared length, with the same weights.", "Spins at the conduction edge: the band's two branches lie 11 meV apart. The edge lies 0.040 Å⁻¹ from the zone-boundary point k = (0, 0, 1.5), where time reversal makes them meet, and 1.6 meV lower than the band there. Near that point they part by 2αk, with a linear coefficient α of 0.15 eV Å across [0 0 1] and next to nothing along it. The spins mix Rashba's pattern with a radial one. Their component along any one axis makes up at most 49% of their squared length, with each direction of k weighted by its splitting squared. Rashba's pattern makes up 77% of the spins' squared length, with the same weights."]}, "run_times": {"this_property": ["r²SCAN single point, 2 runs (10 atoms): 12 s (3×3×3 k-mesh) and 19 s (100 k-points) on 4 vCPUs (Intel Xeon).", "r²SCAN single point with band energies, 3 runs (10 atoms, 3×3×3 k-mesh): from 16 s (bands at 7 k-points) to 35 s (bands at 43 k-points) on 4 vCPUs (Intel Xeon), summing to 71 s.", "r²SCAN+SOC single point with band energies (10 atoms, 3×3×3 k-mesh, with a search for the band edges over many further k-points): 18 s on 16 vCPUs (AMD EPYC).", "Together these used 12 vCPU-minutes."]}}